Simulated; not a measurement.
{"formula": "RbBeCrTe3", "space_group": "Cmcm", "property": "relaxed structure and formation energy", "method": {"name": "r²SCAN+rVV10", "program": "dft"}, "notes": ["A learned potential took the relaxation's first steps, and DFT finished it. No distortion of lower symmetry was looked for, except any that an order of spins or orbitals brings, so the crystal may be unstable against one.", "The values with spin–orbit coupling rest on a further run, with no atom moved and the spins started along c. All the others leave it out.", "The hull is built from a list of measured and predicted phases of these elements, in the same method. Most of those were relaxed by a learned potential and then loosely by DFT, which in a few left the potential's cell as it was.", "In our tests the cohesive energies of 22 transition metals missed by 0.4 eV per atom on average, and a compound carries its elements' errors in proportion.", "The states at the Fermi level are averaged over about 0.1 eV.", "A label such as Te1 counts that element's sites, in the structure's order.", "Our list of phases has no other structure of this formula, so none was compared.", "r²SCAN+rVV10 can give a metal moments that are too large, or that the real one lacks, and can choose the wrong order."], "caution": "Some of these results are doubtful; see the notes after them.", "values": {"formation_energy_eV_per_atom": -0.67, "energy_above_hull_meV_per_atom": 14, "cohesive_energy_eV_per_atom": 3.33, "band_gap_eV": 0.0, "states_at_fermi_level_per_eV_per_atom": 0.14, "unenhanced_sommerfeld_coefficient_mJ_per_K2_per_mol_of_atoms": 0.33, "density_g_per_cm3": 5.11, "volume_Å3_per_atom": 28.64, "magnetic_order": "ferromagnetic", "kind_of_order_is_decided_in_this_method": false, "net_moment_μB_per_formula_unit": 3.01, "formation_energy_with_spin_orbit_eV_per_atom": -0.665, "band_gap_with_spin_orbit_eV": 0.0, "states_at_fermi_level_with_spin_orbit_per_eV_per_atom": 0.14, "dimensions_of_bonding": 3, "is_polar": false, "nearest_neighbours_Å": {"Be–Te": 2.44, "Cr–Te": 2.77, "Rb–Te": 3.65}, "neighbours": {"Rb": "8 Te (2 at 3.65, 4 at 3.67 and 2 at 3.87 Å)", "Be": "4 Te (2 at 2.44 and 2 at 2.50 Å) [BeTe₄ tetrahedron, angles 107 to 120°]", "Cr": "6 Te (4 at 2.77 and 2 at 2.82 Å) [CrTe₆ octahedron, angles 87 to 93°]", "Te1": "2 Be at 2.50 Å (107° apart), 2 Cr at 2.82 Å and 2 Rb at 3.65 Å", "Te2": "1 Be at 2.44 Å, 2 Cr at 2.77 Å and 3 Rb (2 at 3.67 and 1 at 3.87 Å)"}, "shortest_distances_of_other_pairs_Å": {"Be–Cr": 3.41, "Rb–Be": 3.98}, "lowest_mixture_of_other_formulas": [{"formula": "RbCr3Te5", "space_group": "C2/m", "share_of_atoms": 0.5, "formation_energy_eV_per_atom": -0.628, "structure_is_by_analogy": true}, {"formula": "Rb2BeTe2", "space_group": "Ibam", "share_of_atoms": 0.278, "formation_energy_eV_per_atom": -0.966, "structure_is_from": "Alexandria"}, {"formula": "BeTe", "space_group": "F-43m", "share_of_atoms": 0.222, "formation_energy_eV_per_atom": -0.461, "structure_is_from": "the Materials Project"}], "energy_above_that_mixture_meV_per_atom": 14}, "structure": {"cell": {"a": 4.02, "b": 15.944, "c": 10.725}, "sites": [["Rb", "4c", 0, 0.2536, 0.25], ["Be", "4c", 0, 0.5379, 0.25], ["Cr", "4a", 0, 0, 0], ["Te", "4c", 0, 0.9446, 0.25], ["Te", "8f", 0, 0.3859, 0.5529]], "relaxed_in": "r²SCAN+rVV10", "before_relaxation": {"source": "a calculated one from the Open Quantum Materials Database", "space_group": "Cmcm", "cell": {"a": 4.05, "b": 16.388, "c": 10.755}, "sites": [["Rb", "4c", 0, 0.2514, 0.25], ["Be", "4c", 0, 0.5343, 0.25], ["Cr", "4a", 0, 0, 0], ["Te", "4c", 0, 0.9438, 0.25], ["Te", "8f", 0, 0.39, 0.5534]]}}, "notes_on_the_results": {"notes": ["Through its 4 Te, Be shares edges with 4 Cr, and corners with 2 Be (Be–Te–Be 107°). Through its 6 Te, Cr shares edges with 4 Be and 2 Cr, and corners with 2 Cr (Cr–Te–Cr 144°). That count leaves out Rb.", "The formation energy is relative to bcc Rb, hcp Be, antiferromagnetic bcc Cr and trigonal Te.", "The magnetic order is undecided, since the lowest states are too close to rank with confidence.", "It has no gap, as the valence and conduction bands overlap, by at least 0.30 eV.", "With spin–orbit coupling it has no gap, as the valence and conduction bands, of both spins together, overlap by at least 0.45 eV. Without it there is none, as they overlap by at least 0.30 eV. The two overlaps come from different k-points, so a change in them needn't all be the coupling's."], "on_the_method": {"known_error": "On compounds with a large volume per atom in our tests, it missed measured formation enthalpies by 0.06 eV per atom and volumes by 1.7% on average. Its competing phases and elements may have used any of our builds. Put on one zero, their energies agreed within 0.13 meV per atom in nine of ten, but about one magnetic run in fifty ended in another state."}}, "run_times": {"relaxation_and_ground_state": ["The learned potential PET-OMat, first guess at the structure, which DFT may not use (12 atoms): 12 s on 4 vCPUs (AMD EPYC).", "r²SCAN+rVV10 single point (12 atoms, 48 k-points, spin-polarised): 39 s on 4 vCPUs (Intel Xeon).", "r²SCAN+rVV10 single point, 18 runs (spin-polarised): from 10 s (12 atoms, 120 k-points, light settings) to 1.8 min (24 atoms, 160 k-points) on 16 vCPUs (Intel Xeon), summing to 10 min.", "r²SCAN+rVV10 relaxation, 3 runs (spin-polarised): from 29 s (12 atoms, 120 k-points, 6 steps) to 70 s (24 atoms, 54 k-points, 5 steps) on 16 vCPUs (Intel Xeon), summing to 2.3 min.", "r²SCAN+rVV10 single point with band energies, 3 runs (12 atoms, 320 k-points, spin-polarised): from 26 s (bands at 17 k-points) to 85 s (bands at 150 k-points) on 16 vCPUs (Intel Xeon), summing to 2.7 min.", "r²SCAN+rVV10 single point with density of states (12 atoms, 81 k-points, 648-point k-mesh for the density of states, spin-polarised): 32 s on 16 vCPUs (Intel Xeon).", "r²SCAN+rVV10+SOC single point with density of states (12 atoms, 81 k-points, 648-point k-mesh for the density of states): 3.5 min on 16 vCPUs (Intel Xeon).", "r²SCAN+rVV10+SOC single point with band energies (12 atoms, 81 k-points, bands at 18 k-points): 39 s on 16 vCPUs (Intel Xeon).", "Together these used 5.4 vCPU-hours."]}}